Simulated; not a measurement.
{"fragment": "SiClCH3", "formula": "SiCH3Cl", "face": "CoSi(100)", "about": "Part of a network of reactions for the thermal atomic layer deposition of CoSi on itself. The slab was cut from the crystal at rev-vdW-DF2's lattice (a = 4.419 Å), and is 7.5 Å thick, with its lowest 50% of atoms held and Co and Si outermost. In rev-vdW-DF2 it had the lowest surface energy, by only 1 to 3%, of 29 endings of 6 low-index faces that aren't polar, each in its smallest cell, at chemical potentials midway between those of the film's equilibria with its two neighbouring solids. In rev-vdW-DF2's tests of this slab with Cl, CO and an adatom, a finer k-mesh than the energies' moved an energy of adsorption by up to 0.008 eV (0.5%), a wider cell (where the site was the same) by 0.005 eV (0.3%), and more held layers by 0.01 eV (0.7%), where the percentages are of those energies' mean size. The clean slab has no moment in rev-vdW-DF2, but r²SCAN+rVV10 has a magnetic state that is 20 meV an atom lower, which isn't used.", "method": "Plane-wave PAW DFT. rev-vdW-DF2 made the structures and vibrations, from starts that learned potentials proposed, and r²SCAN+rVV10, optB88-vdW and RPBE are single points on those structures. optB88-vdW is close kin to rev-vdW-DF2, so their agreement shows little, and RPBE has no dispersion, so it binds large fragments too weakly. A star marks what is adsorbed. Each fragment is alone in its cell on a clean face, where a film that grows is crowded and rough. Energies are electronic, with no zero-point energy unless they say so. The slab is Co48Si48, with its lowest 48 atoms held, in a cell of 1.17 nm² by 25 Å, with a dipole correction. Its k-mesh is 2×2 shifted for structures and 3×3 for energies, which are extrapolated from a Gaussian smearing of 0.2 eV. Each energy had a search for lower electronic states. rev-vdW-DF2's also tested for a magnet, and the other methods have spin only where it found one. Free molecules and solids were relaxed in rev-vdW-DF2 too, in cells and meshes of their own, and each method has one cutoff for them and the slab. Atoms count as bonded within 1.22 times the sum of their covalent radii plus 0.1 Å, and hollows of different stacking aren't told apart. Wavenumbers are with the slab held still, so by the reduced mass the stretch of a bond to one of its atoms is too low, by up to about half where that atom is much the lighter.", "search": "The learned potential PET-MAD relaxed 112 starts, which were made by docking it at random sites. It then tried 64 changes to the lowest. Another learned potential relaxed 144 more starts. DFT relaxed 5 of the proposed structures.", "known_errors": ["Against 9 binding energies of H, O and small molecules on Ru, Rh and Ir, derived from measurements, the mean absolute error was 0.33 eV (29% of the mean size) in rev-vdW-DF2, 0.49 (43%) in r²SCAN+rVV10, 0.33 (29%) in optB88-vdW and 0.29 (25%) in RPBE. In rev-vdW-DF2, all of them were too strong. RPBE's error is mostly that of NH₃ and two alkanes, which it binds too weakly or not at all. In rev-vdW-DF2, 7 differences between them of over 0.2 eV (0.61 on average) were 25% off, and 100% had the right sign. So rev-vdW-DF2 missed our pass mark (0.2 eV and 25%, with differences under 50% off and 85% right in sign). Trends between faces are barely tested. No measured case had a halogen, a precursor or a large ligand, or was on Mo or a compound.", "A random 75 early fragments were searched again, about three times as hard and from another seed. In rev-vdW-DF2 that found a state over 0.1 eV lower (3% of a mean formation energy) in 6 of them, by at most 0.8 eV. The larger ones among them had had about 50 to 65 starts on PET-MAD, where later ones have 112."], "first_starts_that_became_something_else_on_PET-MAD": {"SiCH3* + Cl*": 2}, "formation_energy_eV": {"reaction": "CH4(g) + SiH4(g) + HCl(g) → SiClCH3* + 3 H2(g)", "rev-vdW-DF2": -1.65, "r²SCAN+rVV10": -1.8, "optB88-vdW": -1.54, "RPBE": -0.65, "range": "1.15 eV, 82% of their mean size (0.26 eV without RPBE)", "signs": "agree"}, "in_rev-vdW-DF2": {"bonded": "Si to 2 Co and 3 Si; Cl to 1 Co", "bonds_to_the_slab_Å": {"Si5–Co(s)": [2.29, 2.3], "Si5–Si(s)": [2.61, 2.82, 2.92], "Cl6–Co(s)": [2.41]}, "own_bonds_Å": {"C1–H2": 1.1, "C1–H3": 1.1, "C1–H4": 1.1, "C1–Si5": 1.89, "Si5–Cl6": 2.27}, "bader_charge_e": 0.08, "bader_charges_e": {"C1": -0.7, "H2": 0.03, "H3": 0.03, "H4": 0.03, "Si5": 1.34, "Cl6": -0.66}, "work_function_eV": {"clean": 4.79, "with_it": 4.62}, "d_band_centre_of_the_bonded_atoms_when_clean_eV": -1.15, "largest_move_of_a_slab_atom_Å": 0.2, "wavenumbers_cm-1": "79 95 102 152 186 197 206 258 327 669 743 771 1213 1384 1392 2934 3019 3031", "poses_and_their_eV_above_it_on_the_structures_mesh": [["Si to 2 Co and 3 Si; Cl to 1 Co", 0.0], ["Si to 2 Co and 3 Si; Cl to 1 Co", 0.04], ["Si to 1 Co and 2 Si; Cl to 1 Co", 0.16], ["Si to 1 Co and 2 Si; Cl to 1 Co", 0.21]], "structure_Å": "C1 0.00 0.00 2.86; H2 -0.37 -0.63 3.68; H3 -0.02 1.05 3.18; H4 1.03 -0.30 2.61; Si5 -1.11 -0.28 1.36; Cl6 -3.01 0.58 2.26; Co(s) -1.36 0.34 -0.84; Si(s) 0.79 -0.63 -0.69; Si(s) 0.22 1.93 0.01; Si(s) -2.99 -1.34 -0.12; Co(s) -0.83 -2.11 0.01; Co(s) -3.86 0.82 0.02"}, "run_times": ["a search for a fragment's poses with the learned potential PET-MAD (102 atoms): 663 s on 16 vCPUs (AMD EPYC).", "relaxations with a learned potential, and not DFT (102 atoms): 31 s on one shared H100.", "rev-vdW-DF2 relaxation of a slab, 6 runs (96 to 102 atoms): 26 to 205 s each on 16 vCPUs (AMD EPYC, Intel Xeon).", "rev-vdW-DF2 single point on a slab, with a search for lower electronic states, 3 runs (96 to 102 atoms): 18 to 619 s each on 16 vCPUs (AMD EPYC).", "r²SCAN+rVV10 single point on a slab, with a search for lower electronic states, 2 runs (96 to 102 atoms): 173 to 190 s each on 16 vCPUs (AMD EPYC).", "optB88-vdW single point on a slab, with a search for lower electronic states, 2 runs (96 to 102 atoms): 42 to 84 s each on 16 vCPUs (AMD EPYC).", "RPBE single point on a slab, with a search for lower electronic states, 2 runs (96 to 102 atoms): 36 to 105 s each on 16 vCPUs (AMD EPYC).", "rev-vdW-DF2 force constants of an adsorbate by finite differences in the DFT code (102 atoms): 1,244 s on 16 vCPUs (Intel Xeon)."]}